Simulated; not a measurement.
{"formula": "BaCo(PO4)F", "space_group": "P2_12_12_1", "property": "a calculation that gave no result", "of": {"calculation": "magnetocrystalline anisotropy", "settings": {"functional": "r2SCAN", "self-consistent": false}}, "method": {"name": "magnetocrystalline anisotropy, for the crystal as relaxed in r²SCAN+U (U = 2.3 eV on Co)", "program": "dft"}, "notes": ["The remaining notes are on the crystal's structure and ground state.", "In our tests on oxides, the gap in r²SCAN with a U missed measured ones by 0.5 eV on average, and was about as often too wide as too narrow.", "r²SCAN+U can choose the wrong magnetic order, or give one to a crystal that really has none."], "structure": {"cell": {"a": 4.823, "b": 9.058, "c": 9.692}, "sites": [["Ba", "4a", 0.0166, 0.2395, 0.3101], ["Co", "4a", 0.0232, 0.4497, 0.9129], ["P", "4a", 0.0361, 0.0768, 0.9049], ["O", "4a", 0.0448, 0.7368, 0.6288], ["O", "4a", 0.0498, 0.5362, 0.4456], ["O", "4a", 0.0991, 0.4743, 0.7016], ["O", "4a", 0.1448, 0.9413, 0.3947], ["F", "4a", 0.0192, 0.1716, 0.5754]], "relaxed_in": "r²SCAN+U (U = 2.3 eV on Co)", "starting_structure": "a measured one from the Crystallography Open Database"}, "ground_state": {"method": "r²SCAN+U", "program": "dft", "energy_above_hull_meV_per_atom": 0, "magnetic_order": "antiferromagnetic"}, "notes_on_the_results": {"notes": ["The anisotropy is not settled, since the spins' response to spin–orbit coupling comes out unstable. An unstable response may be the method's fault, or the calculated collinear order may be no minimum."]}, "run_times": {"this_calculation": ["r²SCAN single point with force-theorem magnetic anisotropy, stopped by an error, 3 runs (64 atoms, 3×3×3 k-mesh, spin-polarised): 13 to 38 min each on 16 vCPUs (AMD EPYC), summing to 72 min."]}}